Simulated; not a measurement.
{"formula": "CsICl2", "space_group": "R-3m", "property": "band gap under pressure", "method": {"name": "r²SCAN+rVV10, from cells of slightly less and more volume with the shape and atoms relaxed, at 0 K", "program": "dft", "known_error": "In our tests of r²SCAN on nine mostly stiff crystals without moments, the gap's dE/d ln V was on average 1.0 eV from the measured one and its dE/dP 7 meV per GPa, though a soft crystal's error per GPa can be many times that."}, "notes": ["The slopes leave out spin–orbit coupling, which can change them.", "The remaining notes are on the crystal's structure and ground state.", "The gap of a halide in r²SCAN+rVV10 is typically 25 to 35% too narrow, by our tests."], "caution": "Some of these results are doubtful; see the notes after them.", "structure": {"cell": {"a": 6.219, "c": 12.279}, "sites": [["Cs", "3a", 0, 0, 0], ["I", "3b", 0, 0, 0.5], ["Cl", "6c", 0, 0, 0.2919]], "relaxed_in": "r²SCAN+rVV10", "starting_structure": "a measured one from the Crystallography Open Database"}, "values": {"gap_slope_with_pressure_meV_per_GPa": -59.0, "gap_slope_with_log_volume_eV": 0.93, "least_direct_gap_slope_with_log_volume_eV": 0.45, "hydrostatic_bulk_modulus_GPa": 15.7}, "ground_state": {"method": "r²SCAN+rVV10", "program": "dft", "energy_above_hull_meV_per_atom": 0, "band_gap_eV": 2.46, "band_gap_with_spin_orbit_eV": 2.37, "magnetic_order": "none"}, "notes_on_the_results": {"notes": ["With 2% less and more volume (steps of 0.02 in ln V), and the shape and atoms relaxed, the pressure changes by +0.33 and −0.30 GPa, which is a bulk modulus of 15.7 GPa. Each 1% of volume changes a by 0.36% and c by 0.28%.", "The r²SCAN+rVV10 gap changes by −19 meV when squeezed and by +18 meV when stretched, so dE/d ln V is 0.93 eV and dE/dP is −59.0 meV per GPa.", "The least direct gap changes by −9 meV when squeezed and by +9 meV when stretched, so its dE/d ln V is 0.45 eV and its dE/dP is −28.7 meV per GPa.", "A slope of under 1 eV in the volume is within the method's error, so even its sign is unsure."]}, "run_times": {"this_property": ["r²SCAN+rVV10 relaxation in a fixed cell, 5 runs (4 atoms, 7×7×7 k-mesh): from 6 s (1 step) to 15 s (3 steps) on 4 vCPUs (AMD EPYC), summing to 45 s.", "r²SCAN+rVV10 single point with band energies, 3 runs (4 atoms, 80 k-points, bands at 46 k-points): 7 to 12 s each on 4 vCPUs (AMD EPYC), summing to 29 s.", "Together these used 4.9 vCPU-minutes."]}}